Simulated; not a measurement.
{"formula": "Ca3Fe2Ga2O10", "space_group": "Pc", "property": "effective masses", "method": {"name": "r²SCAN+U without spin–orbit coupling or phonons, as the bare bands' conductivity masses, averaged over each edge's carriers at 300 K", "program": "The DFT code and BoltzTraP2 26.3.1", "known_error": "We have no test on magnets, whose masses depend strongly on the functional and the U."}, "notes": ["A carrier's mass is the harmonic mean over directions.", "The distance to the next band is the least at one k-point, among the states within 0.1 eV of the edge.", "A density-of-states mass is that of one band with both spins which would hold as many carriers.", "The moments are held in their order, which a real crystal may have lost at 300 K. Another order, even of nearly the same energy, can halve or double a heavy mass.", "These masses can depend strongly on the U, and with the same U two codes differed by a quarter in one of our tests. Real carriers in such a crystal may hop as small polarons, which are left out.", "Coordinates of k are in the reciprocal axes of the conventional cell.", "The remaining notes are on the crystal's structure and ground state.", "In our tests on oxides, the gap in r²SCAN with a U missed measured ones by 0.5 eV on average, and was about as often too wide as too narrow.", "r²SCAN+U can choose the wrong magnetic order, or give one to a crystal that really has none."], "caution": "Some of these results are doubtful; see the notes after them.", "structure": {"cell": {"a": 5.747, "b": 5.427, "c": 14.552, "beta": 111.45}, "sites": [["Ca", "2a", 0, 0.2285, 0], ["Ca", "2a", 0.1303, 0.2719, 0.2271], ["Ca", "2a", 0.6842, 0.2298, 0.7022], ["Fe", "2a", 0.0797, 0.2539, 0.609], ["Fe", "2a", 0.5653, 0.264, 0.1068], ["Ga", "2a", 0.3992, 0.183, 0.8637], ["Ga", "2a", 0.7172, 0.3112, 0.3668], ["O", "2a", 0.1237, 0.268, 0.753], ["O", "2a", 0.303, 0.0007, 0.6348], ["O", "2a", 0.3486, 0.4882, 0.1351], ["O", "2a", 0.36, 0.2814, 0.9761], ["O", "2a", 0.4378, 0.1503, 0.3625], ["O", "2a", 0.6816, 0.3442, 0.8581], ["O", "2a", 0.7592, 0.2319, 0.249], ["O", "2a", 0.7845, 0.0373, 0.0938], ["O", "2a", 0.8358, 0.4868, 0.5951], ["O", "2a", 0.9925, 0.2149, 0.4726]], "relaxed_in": "r²SCAN+U (U = 2.5 eV on Fe)", "starting_structure": "a calculated one from the Materials Project"}, "values": {"electron_mass_mₑ": 0.93, "electron_masses_by_direction_mₑ": {"normal to the ab plane": 0.4, "along b": 2.2, "along a": 3.6}, "electron_density_of_states_mass_mₑ": 1.6, "effective_density_of_conduction_states_at_300_K_per_cm3": 5.1e+19, "conduction_bottom_at": "near k = (0, 0.32, 0)", "distance_to_the_next_conduction_band_of_its_spin_eV": 0.22, "distance_to_the_conduction_bottom_of_the_other_spin_eV": 1.05, "hole_mass_mₑ": 1.3, "hole_masses_by_direction_mₑ": {"along b": 0.92, "along a": 1.1, "normal to the ab plane": 3.0}, "hole_density_of_states_mass_mₑ": 2.7, "effective_density_of_valence_states_at_300_K_per_cm3": 1.1e+20, "valence_top_at": "near k = (0.41, 0.07, −0.37)", "distance_to_the_next_valence_band_of_its_spin_eV": 0.0, "distance_to_the_valence_top_of_the_other_spin_eV": 0.36}, "ground_state": {"method": "r²SCAN+U", "program": "dft", "energy_above_hull_meV_per_atom": 95, "magnetic_order": "ferromagnetic"}, "notes_on_the_results": {"notes": ["The gap of these bands, 0.62 eV, is well under HSE06's, 1.51, but HSE06 can overstate the gaps of such compounds, so either may be the nearer.", "The remaining notes are on the crystal's structure and ground state.", "The gap depends on the magnetic order: on the k-points of the final runs in r²SCAN+U, an order with opposed spins at +1.6 meV per Fe has a gap about 0.5 eV wider than the given order's."]}, "run_times": {"this_property": ["r²SCAN+U single point with band energies, 7 runs (34 atoms, 96 k-points, spin-polarised): from 98 s (bands at 2 k-points) to 11 min (bands at 269 k-points) on 16 vCPUs (Intel Xeon), summing to 45 min.", "BoltzTraP2, band interpolation and Boltzmann transport (34 atoms, 10 bands, 798 irreducible k-points): 25 s on 4 vCPUs (AMD EPYC).", "Together these used 12 vCPU-hours."]}}